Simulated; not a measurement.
{"material": "amorphous Zr₀.₈Si₀.₂O₂ on monolayer WS₂", "family": "amorphous insulators on monolayer channels", "design": {"channel": "WS2", "host": "Zr", "guest": "Si", "share": 0.2, "nitrogen": 0}, "what": "one cell of amorphous Zr₀.₈Si₀.₂O₂", "formula": "Zr28O70Si7", "method": "Quenched from the melt with the learned potential PET-MAD, which also gave the vibrations, and relaxed with its cell in r²SCAN (our DFT code). The gap with vibrations is from one snapshot, so its difference from the gap at rest is noisy. A gap is at Γ. It passes over one filled level for every 20 anions, and up to as many empty ones that are spread over fewer than ten atoms. The optical permittivity is from r²SCAN in VASP.", "check_against_measurements": {"summary": "This method failed its check, against 20 barriers for holes by photoemission on MoS₂ and WS₂ of one or more layers. A change of insulator was 1.31 eV off (root mean square), where 0.5 was allowed and predicting no change gives 1.28. The values were 1.0 eV off, and the worst, one each of TiO₂ and ZnO, 2.5 eV. Three changes of channel on silica were 0.95 eV off, against 0.57. Six conduction edges by internal photoemission were from 0.4 eV too low to 1.4 eV too high. These figures are from before hydrogen was tethered to the anions in the melt. The channel's gap, which the barrier for electrons subtracts, is unchecked, as are the density, the permittivity and the bonds.", "properties": {}}, "caveats": ["By our own rule, a cell is partly crystallised if its cations' strongest Bragg peak is over half a perfect crystal's. Glassy ones have 0.15 to 0.4 of it, and some lie between.", "The hybrid's gaps of these glasses can miss those of real films by about 2 eV either way. Silica's is 9.9 eV against a measured 8.9 (Afanas'ev and Stesmans, 2000)."], "quench_ps": 14.1, "partly_crystallised": false, "density_g_cm3": 4.411, "optical_permittivity_zz": 3.777, "gap_ev": {"r2scan": 4.127, "hse06": 5.203, "dielectric_dependent_pbe0": 6.111, "dielectric_dependent_pbe0_with_vibrations": 5.947}, "cations": {"Si": {"anions_around": 4.143, "median_bond_angstrom": 1.631}, "Zr": {"anions_around": 6.429, "median_bond_angstrom": 2.137}}, "largest_force_left_ev_angstrom": 0.033, "structure_from_learned_potential": {"lattice_angstrom": [[11.308, 0.0, 0.0], [0.0, 11.308, 0.0], [0.0, 0.0, 11.308]], "sites_fractional": [["Zr", 0.4344, 0.397, 0.5591], ["O", 0.9425, 0.9252, 0.7843], ["Zr", 0.5309, 0.5861, 0.084], ["Zr", 0.5542, 0.8011, 0.8965], ["Si", 0.0833, 0.9576, 0.7751], ["O", 0.4994, 0.7682, 0.0676], ["O", 0.6117, 0.0084, 0.3119], ["Zr", 0.3556, 0.8939, 0.6548], ["Zr", 0.3953, 0.6017, 0.7553], ["O", 0.3772, 0.4719, 0.0689], ["Zr", 0.6371, 0.6426, 0.6024], ["O", 0.7278, 0.0229, 0.6773], ["O", 0.4384, 0.5959, 0.2548], ["O", 0.8903, 0.2069, 0.8189], ["O", 0.7631, 0.525, 0.5061], ["O", 0.021, 0.335, 0.3487], ["O", 0.5376, 0.4104, 0.4062], ["Zr", 0.2461, 0.1491, 0.8871], ["O", 0.2218, 0.3949, 0.2663], ["O", 0.3154, 0.0202, 0.5225], ["O", 0.5107, 0.6121, 0.8943], ["Zr", 0.0416, 0.739, 0.2803], ["O", 0.4183, 0.2319, 0.2683], ["Si", 0.2632, 0.5452, 0.0162], ["Si", 0.4733, 0.0536, 0.9948], ["O", 0.9983, 0.5112, 0.5915], ["Zr", 0.6675, 0.5143, 0.3383], ["O", 0.561, 0.0843, 0.1045], ["O", 0.3296, 0.4971, 0.4373], ["O", 0.0558, 0.1373, 0.2303], ["O", 0.9478, 0.6457, 0.1606], ["O", 0.2693, 0.6805, 0.0632], ["O", 0.5511, 0.504, 0.6614], ["O", 0.0244, 0.683, 0.7563], ["Si", 0.8895, 0.8636, 0.4747], ["O", 0.7214, 0.8657, 0.498], ["O", 0.5801, 0.4297, 0.1779], ["Zr", 0.2326, 0.1635, 0.6037], ["Si", 0.6557, 0.917, 0.6208], ["O", 0.4628, 0.8238, 0.3047], ["O", 0.9039, 0.0042, 0.5018], ["O", 0.5185, 0.9356, 0.5973], ["Zr", 0.0932, 0.3058, 0.1736], ["Zr", 0.9792, 0.515, 0.9925], ["O", 0.7316, 0.7886, 0.9269], ["Zr", 0.8672, 0.7546, 0.788], ["O", 0.9078, 0.7771, 0.5895], ["O", 0.3024, 0.0497, 0.7437], ["Zr", 0.7535, 0.3806, 0.1047], ["O", 0.1323, 0.9922, 0.9084], ["O", 0.2415, 0.7471, 0.3026], ["O", 0.9468, 0.3833, 0.1118], ["O", 0.5911, 0.672, 0.4315], ["Zr", 0.2029, 0.9468, 0.4123], ["Zr", 0.7903, 0.7175, 0.0856], ["O", 0.0749, 0.0789, 0.6962], ["O", 0.7927, 0.4238, 0.2717], ["O", 0.1078, 0.8731, 0.1714], ["O", 0.7403, 0.2168, 0.0753], ["O", 0.9098, 0.2245, 0.557], ["Zr", 0.746, 0.0616, 0.1608], ["O", 0.1258, 0.1068, 0.4578], ["O", 0.7269, 0.8724, 0.1628], ["O", 0.4089, 0.1704, 0.9454], ["Zr", 0.4063, 0.411, 0.2651], ["Zr", 0.1616, 0.4448, 0.7203], ["O", 0.1591, 0.8634, 0.6971], ["O", 0.6617, 0.7971, 0.7102], ["O", 0.297, 0.9837, 0.2716], ["O", 0.6713, 0.6644, 0.2257], ["O", 0.9125, 0.6707, 0.9468], ["Zr", 0.0623, 0.0254, 0.0882], ["O", 0.3927, 0.2348, 0.5654], ["Zr", 0.0898, 0.7139, 0.596], ["Si", 0.8564, 0.504, 0.6174], ["O", 0.2052, 0.2681, 0.7714], ["Zr", 0.3896, 0.6867, 0.4138], ["O", 0.7054, 0.5631, 0.039], ["Zr", 0.9577, 0.1644, 0.4005], ["O", 0.2508, 0.5481, 0.8725], ["O", 0.2185, 0.5985, 0.6424], ["O", 0.8265, 0.3883, 0.6951], ["Zr", 0.8881, 0.1, 0.6736], ["O", 0.5391, 0.976, 0.8975], ["O", 0.2716, 0.8007, 0.5141], ["Zr", 0.3326, 0.8165, 0.1613], ["O", 0.3975, 0.79, 0.7986], ["O", 0.8222, 0.1267, 0.2986], ["O", 0.347, 0.4341, 0.7096], ["O", 0.3718, 0.9792, 0.0706], ["O", 0.0487, 0.8472, 0.4395], ["O", 0.1478, 0.1939, 0.0349], ["O", 0.1723, 0.3461, 0.5639], ["Si", 0.8853, 0.347, 0.8183], ["O", 0.017, 0.4171, 0.8354], ["O", 0.4468, 0.6906, 0.5984], ["Zr", 0.6495, 0.8282, 0.3219], ["O", 0.1436, 0.4753, 0.0574], ["O", 0.7958, 0.6077, 0.7026], ["O", 0.8636, 0.8012, 0.3443], ["Zr", 0.1337, 0.4485, 0.4241], ["O", 0.8974, 0.0114, 0.0714], ["O", 0.8261, 0.4139, 0.9305], ["Zr", 0.4555, 0.0662, 0.2521], ["O", 0.0807, 0.617, 0.4084]]}, "structure_after_r2scan": {"lattice_angstrom": [[11.201, -0.017, -0.056], [-0.017, 11.401, -0.075], [-0.056, -0.075, 11.412]], "sites_fractional": [["Zr", 0.4428, 0.4092, 0.5585], ["O", 0.9414, 0.9263, 0.7831], ["Zr", 0.5274, 0.5907, 0.0893], ["Zr", 0.5487, 0.7933, 0.8971], ["Si", 0.0819, 0.9626, 0.777], ["O", 0.4961, 0.7739, 0.0667], ["O", 0.6098, 0.0111, 0.3024], ["Zr", 0.3604, 0.9136, 0.6697], ["Zr", 0.3936, 0.5895, 0.7593], ["O", 0.3742, 0.4733, 0.0735], ["Zr", 0.6377, 0.6305, 0.6054], ["O", 0.726, 0.0195, 0.6773], ["O", 0.439, 0.5961, 0.2587], ["O", 0.8872, 0.2094, 0.8165], ["O", 0.7625, 0.5221, 0.5089], ["O", 0.0182, 0.3301, 0.3462], ["O", 0.5392, 0.42, 0.405], ["Zr", 0.2352, 0.1602, 0.8862], ["O", 0.2182, 0.3912, 0.2617], ["O", 0.3217, 0.0248, 0.5333], ["O", 0.5048, 0.6126, 0.9036], ["Zr", 0.0435, 0.7388, 0.2835], ["O", 0.4273, 0.2374, 0.2549], ["Si", 0.2604, 0.5453, 0.0185], ["Si", 0.4594, 0.0448, 0.9875], ["O", 0.9993, 0.511, 0.5941], ["Zr", 0.6682, 0.5227, 0.3369], ["O", 0.5634, 0.0641, 0.0859], ["O", 0.3233, 0.4916, 0.4312], ["O", 0.061, 0.1356, 0.2302], ["O", 0.9474, 0.652, 0.1577], ["O", 0.2683, 0.6791, 0.069], ["O", 0.5643, 0.4908, 0.6804], ["O", 0.0286, 0.6927, 0.7591], ["Si", 0.8956, 0.8639, 0.4768], ["O", 0.7296, 0.8744, 0.492], ["O", 0.5793, 0.4369, 0.1791], ["Zr", 0.235, 0.1728, 0.6017], ["Si", 0.661, 0.9105, 0.6162], ["O", 0.4654, 0.819, 0.3058], ["O", 0.914, 0.0027, 0.507], ["O", 0.5213, 0.9203, 0.5922], ["Zr", 0.0858, 0.3051, 0.173], ["Zr", 0.9727, 0.5171, 0.9933], ["O", 0.7259, 0.7933, 0.9257], ["Zr", 0.8672, 0.7562, 0.7869], ["O", 0.9111, 0.7757, 0.5883], ["O", 0.3046, 0.0665, 0.7464], ["Zr", 0.7482, 0.3841, 0.1055], ["O", 0.1337, 0.9971, 0.9087], ["O", 0.2431, 0.754, 0.3129], ["O", 0.9413, 0.3863, 0.11], ["O", 0.6002, 0.6806, 0.4364], ["Zr", 0.2161, 0.9421, 0.4211], ["Zr", 0.7895, 0.7206, 0.0838], ["O", 0.0745, 0.0836, 0.7019], ["O", 0.7939, 0.4352, 0.2693], ["O", 0.1175, 0.8709, 0.1715], ["O", 0.7335, 0.2194, 0.0922], ["O", 0.9058, 0.2218, 0.5547], ["Zr", 0.7505, 0.0584, 0.1588], ["O", 0.1323, 0.1033, 0.4593], ["O", 0.7325, 0.8721, 0.1656], ["O", 0.3998, 0.1675, 0.9506], ["Zr", 0.403, 0.4125, 0.2648], ["Zr", 0.1526, 0.4457, 0.7152], ["O", 0.1646, 0.8717, 0.702], ["O", 0.6714, 0.7907, 0.7007], ["O", 0.3066, 0.9859, 0.2812], ["O", 0.6687, 0.6698, 0.225], ["O", 0.9081, 0.6717, 0.9439], ["Zr", 0.0697, 0.0238, 0.0914], ["O", 0.3867, 0.2489, 0.5511], ["Zr", 0.0969, 0.7208, 0.6025], ["Si", 0.8573, 0.5016, 0.6192], ["O", 0.1989, 0.2771, 0.7702], ["Zr", 0.394, 0.6843, 0.4156], ["O", 0.7033, 0.5675, 0.0401], ["Zr", 0.9636, 0.1598, 0.403], ["O", 0.253, 0.5432, 0.8757], ["O", 0.2167, 0.6006, 0.6501], ["O", 0.8242, 0.3866, 0.693], ["Zr", 0.8866, 0.1013, 0.6718], ["O", 0.4983, 0.9628, 0.8793], ["O", 0.2887, 0.8031, 0.5271], ["Zr", 0.3274, 0.8189, 0.1675], ["O", 0.4109, 0.7716, 0.771], ["O", 0.8306, 0.1109, 0.3004], ["O", 0.3403, 0.431, 0.7006], ["O", 0.3602, 0.98, 0.074], ["O", 0.0582, 0.8461, 0.4456], ["O", 0.1407, 0.1965, 0.0349], ["O", 0.1591, 0.3452, 0.5614], ["Si", 0.8797, 0.3484, 0.8181], ["O", 0.0102, 0.4228, 0.8351], ["O", 0.4463, 0.6308, 0.5813], ["Zr", 0.65, 0.832, 0.3218], ["O", 0.138, 0.4787, 0.0565], ["O", 0.8011, 0.6047, 0.7052], ["O", 0.8724, 0.802, 0.3459], ["Zr", 0.1328, 0.4465, 0.4208], ["O", 0.9027, 0.0112, 0.0699], ["O", 0.8175, 0.4108, 0.93], ["Zr", 0.4575, 0.0717, 0.2381], ["O", 0.0802, 0.6133, 0.4034]]}, "run_times": ["r²SCAN and HSE06 on the channel in our DFT code, 2 runs (3 to 12 atoms): 22 to 28 s each on 16 vCPUs (AMD EPYC, Intel Xeon).", "melt, quench and vibrations of the glass with PET-MAD, 6 runs (105 atoms): 1,976 to 2,163 s each on 4 vCPUs (AMD EPYC).", "r²SCAN relaxation of the glass in our DFT code, 6 runs (105 atoms): 172 to 545 s each on 16 vCPUs (AMD EPYC, Intel Xeon).", "levels of the glass in our DFT code, once with HSE06 and twice with dielectric-dependent PBE0, 6 runs (105 atoms): 219 to 463 s each on 16 vCPUs (AMD EPYC, Intel Xeon).", "melt and quench of the film with PET-MAD, 16 runs (132 atoms): 818 to 2,270 s each on 4 vCPUs (AMD EPYC, Intel Xeon).", "relaxation of the sheet on the film with PET-MAD and D3, 16 runs (168 atoms): 542 to 811 s each on 4 vCPUs (AMD EPYC).", "r²SCAN+rVV10 relaxation of the stack in our DFT code, 16 runs (168 atoms): 67 to 172 s each on 16 vCPUs (AMD EPYC, Intel Xeon)."]}